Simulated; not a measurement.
{"formula": "Ce3(BO3)S3", "space_group": "P-1", "property": "effective masses", "method": {"name": "r²SCAN without spin–orbit coupling or phonons, as the bare bands' conductivity masses, averaged over each edge's carriers at 300 K", "program": "The DFT code and BoltzTraP2 26.3.1", "known_error": "We have no test on magnets or on bands as narrow as its holes', whose masses depend strongly on the functional, and whose real carriers often hop as small polarons."}, "notes": ["A carrier's mass is the harmonic mean over directions.", "The distance to the next band is the least at one k-point, among the states within 0.1 eV of the edge.", "A density-of-states mass is that of one band with both spins which would hold as many carriers.", "The moments are held in their order, which a real crystal may have lost at 300 K. Another order, even of nearly the same energy, can halve or double a heavy mass.", "Values are capped at 50 mₑ. A heavier mass is only rough, and the interpolation's noise can make it far too light.", "Coordinates of k are in the reciprocal axes of the conventional cell.", "The remaining notes are on the crystal's structure and ground state.", "r²SCAN leaves the 4f electron of trivalent Ce at the Fermi level, which can make an insulator a metal. A partly filled 4f shell has several states in r²SCAN, and a calculation can end in one that is up to 0.1 eV per atom above the lowest.", "Beside the open 4f shell of trivalent Ce, Eu or Yb, the gap in r²SCAN usually opens at the 4f levels, and was 4 to 8 times too narrow in our tests on five oxides.", "r²SCAN can choose the wrong magnetic order, or give one to a crystal that really has none."], "caution": "Some of these results are doubtful; see the notes after them.", "values": {"electron_mass_mₑ": 1.1, "electron_masses_by_direction_mₑ": {"at 5° from the normal to the ac plane": 0.64, "at 5° from a": 0.98, "normal to the ab plane": 32}, "electron_density_of_states_mass_mₑ": 1.0, "effective_density_of_conduction_states_at_300_K_per_cm3": 2.5e+19, "conduction_bottom_at": "zone-boundary point k = (0, 0, 0.5)", "distance_to_the_next_conduction_band_of_its_spin_eV": 0.25, "distance_to_the_conduction_bottom_of_the_other_spin_eV": 0.14, "hole_mass_mₑ": "over 50", "hole_masses_by_direction_mₑ": {"at 3° from the normal to the bc plane": "over 50", "at 4° from the normal to the ac plane": "over 50", "at 2° from c": "over 50"}, "hole_density_of_states_mass_mₑ": 22, "effective_density_of_valence_states_at_300_K_per_cm3": 2.5e+21, "valence_top_at": "near k = (−0.41, 0.1, 0.46)", "distance_to_the_next_valence_band_of_its_spin_eV": 0.0, "distance_to_the_valence_top_of_the_other_spin_eV": 1.66}, "structure": {"cell": {"a": 4.139, "b": 7.824, "c": 11.476, "alpha": 91.16, "beta": 91.44, "gamma": 90.42}, "sites": [["Ce", "2i", 0.2249, 0.2427, 0.0072], ["Ce", "2i", 0.2303, 0.6317, 0.6751], ["Ce", "2i", 0.2671, 0.1404, 0.6465], ["B", "2i", 0.391, 0.5592, 0.1505], ["O", "2i", 0.2647, 0.6245, 0.0491], ["O", "2i", 0.2812, 0.405, 0.1908], ["O", "2i", 0.3322, 0.366, 0.8011], ["S", "2i", 0.2346, 0.6275, 0.417], ["S", "2i", 0.252, 0.1147, 0.394], ["S", "2i", 0.2526, 0.9383, 0.8612]], "relaxed_in": "r²SCAN", "starting_structure": "a guess, made by putting other elements into another crystal's structure, and relaxing or resizing it with learned potentials"}, "ground_state": {"method": "r²SCAN", "program": "dft", "energy_above_hull_meV_per_atom": 0, "magnetic_order": "ferromagnetic", "kind_of_order_is_decided_in_this_method": false}, "notes_on_the_results": {"notes": ["Holes, whose edge lies at a point near k = (−0.41, 0.1, 0.46): 63 mₑ at 3° from the normal to the bc plane, 410 at 4° from the normal to the ac plane and 2100 at 2° from c, with a harmonic mean of 160. Their density-of-states mass, that of one band with both spins which would hold as many carriers as all their valleys do, is 21.7 mₑ. At the edge's own wavevector, the next band of its spin lies 0.02 eV lower. Among the states within 0.1 eV of the edge, that vertical distance falls to zero. The other spin's edge lies about 1.66 eV lower.", "HSE06 puts the valence top at Γ, so the holes' masses may differ from these.", "The gap of these bands, 0.25 eV, is well under HSE06's, 2.13, so their edges may be other states than the real ones, or have other shapes.", "The conduction band may be cerium's 4f, which r²SCAN misplaces.", "The remaining notes are on the crystal's structure and ground state.", "The magnetic order is undecided, since the lowest states are too close to rank with confidence.", "The gap depends on the order: in r²SCAN and on the same k-points, another state, with opposed spins and no net moment, has a gap that is 0.08 eV wider."]}, "run_times": {"this_property": ["r²SCAN single point with band energies, 6 runs (20 atoms, 120 k-points, spin-polarised): from 40 s (bands at 1 k-point) to 2.6 min (bands at 267 k-points) on 16 vCPUs, summing to 9.9 min.", "BoltzTraP2, band interpolation and Boltzmann transport (20 atoms, 14 bands, 507 irreducible k-points): 7 s on 4 vCPUs (Intel Xeon).", "Together these used 2.7 vCPU-hours."]}}